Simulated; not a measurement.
{"formula": "BaAl4O7", "space_group": "Pmn2_1", "property": "point defect", "of": {"defect": "Co on Al's site", "site": ["Al", "4b", 0.2495, 0.1781, 0.4708]}, "method": {"name": "HSE06 supercell at one k-point, with the atoms held where r²SCAN left them after a search in PBEsol, and corrected for its size", "program": "VASP 6.6.1, with our DFT code for the band gap and the permittivities, and pydefect 0.10.1 for the correction", "known_error": "Twelve levels of V to Ni in five semiconductors, none an oxide or halide, lay 0.2 eV too near the valence band on average and up to 0.75."}, "notes": ["VASP then ran HSE06 on five of the defect's structures and on the perfect cell, with the atoms held. Those are the states that were stable in r²SCAN or might become so, with any other spin that lay lowest in PBEsol but that neither of the two could hold, and the hybrid hasn't tested any other charge. The valence-band top is the perfect cell's highest level, moved by r²SCAN's step from its k-point to the true top, and the gap of 6.1 eV is HSE06's by our DFT code.", "Where Co has a partly filled d or f shell, its levels are less sure, since its structures and spins come from semilocal functionals, and a hybrid too can misplace such a shell.", "An electron that might trap itself beside it wasn't sought. Only the nearest neighbours are listed, so longer bonds may be left out.", "The remaining notes are on the crystal's structure and ground state.", "The gap in r²SCAN is typically 20 to 30% too narrow, by our tests."], "caution": "Some of these results are doubtful; see the notes after them.", "structure": {"cell": {"a": 12.823, "b": 5.151, "c": 4.902}, "sites": [["Ba", "2a", 0, 0.1774, 0], ["Al", "4b", 0.1188, 0.6794, 0.4802], ["Al", "4b", 0.2495, 0.1781, 0.4708], ["O", "2a", 0, 0.7966, 0.3668], ["O", "4b", 0.1324, 0.735, 0.8288], ["O", "4b", 0.1365, 0.3515, 0.4076], ["O", "4b", 0.2232, 0.8641, 0.3259]], "relaxed_in": "r²SCAN", "starting_structure": "a calculated one from the Alexandria database"}, "values": {"host_band_gap_eV": 6.06, "stable_charges": [1, 0, -1], "transition_levels": [{"charges": "+1/0", "above_valence_band_eV": 0.73, "below_conduction_band_eV": 5.33}, {"charges": "0/-1", "above_valence_band_eV": 2.94, "below_conduction_band_eV": 3.12}]}, "ground_state": {"method": "r²SCAN", "program": "our DFT code", "energy_above_hull_meV_per_atom": 38, "magnetic_order": "none"}, "notes_on_the_results": {"notes": ["Charges from +2 to −4 were calculated, in a supercell of 96 atoms whose images lie 10.3 Å apart. There, at one mean-value k-point, away from Γ, VASP relaxed 42 defect structures with PBEsol, and then, with r²SCAN, the best at each charge that the defect held. A relaxation stops, often at its first step in the second functional, once it is predicted to gain under 4 meV more in the first or 8 meV in the second, and that gain is counted. One that runs out of steps may have up to 50 meV left. The size correction (after Kumagai and Oba) uses a static permittivity of 9.0 to 12.8 by axis. Of two sites it is on the one that is lowest at a charge of 0, by 0.29 eV in PBEsol. Its other charges were started only there, and on another site its levels may differ.", "As the Fermi level rises through the gap, the defect's charge goes from +1 to 0, then −1. (+1/0) lies 0.73 eV above the valence-band top and 5.33 eV below the conduction-band bottom. (0/−1) lies 2.94 eV above the valence-band top and 3.12 eV below the conduction-band bottom.", "Counting from the valence-band top, the study from r²SCAN's energies, in the same gap, has (+1/0) at 1.41 eV; (0/−1) at 3.36 eV; (−1/−2) at 5.73 eV.", "At a charge of 0, with four unpaired electrons and 81% of the atoms' spin on one Co, it has 4 O at 1.78 to 1.95 Å, where Al had 4 O at 1.73 to 1.80 Å. At a charge of −1, with three unpaired electrons and 93% of the atoms' spin on one Co, it has 4 O at 1.90 to 2.02 Å, where Al had 4 O at 1.73 to 1.80 Å. At a charge of +1, with five unpaired electrons and 68% of the atoms' spin on one Co, it has 4 O at 1.74 to 1.84 Å, where Al had 4 O at 1.73 to 1.80 Å.", "HSE06 often makes so wide a gap too narrow, by a few tenths of an eV or, in the widest, by over 2 eV, so levels may lie further from one edge or both than is given, and one just inside the true gap may be missed.", "The remaining notes are on the crystal's structure and ground state.", "Another structure of this formula, one built by analogy with a form of SrAl₄O₇, in space group C2/c, lies 21 meV per atom below the crystal."]}, "run_times": {"this_property": ["Our DFT code, r²SCAN single point (24 atoms, 32 k-points): 23 s on 4 vCPUs (AMD EPYC).", "Our DFT code, HSE06 single point (24 atoms, 18 k-points): 61 s on 16 vCPUs (AMD EPYC).", "Our DFT code, r²SCAN single point with band energies (24 atoms, 64 k-points, bands at 4 k-points): 34 s on 4 vCPUs (AMD EPYC).", "Our DFT code, r²SCAN DFPT Γ-point phonons, permittivity and Born charges with their ground state (24 atoms, 32 k-points, further k-points of its own for the field's response): 64 s on 16 vCPUs (AMD EPYC).", "pydefect, finite-size charge corrections, 48 runs: 2 to 4 s each on 4 vCPUs, summing to 2.0 min.", "Its runs, timed or not, include those on the perfect crystal, and the semilocal search for the defect's structures."]}}